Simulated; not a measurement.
{"formula": "YAuIn3", "space_group": "I4mm", "property": "Mössbauer parameters", "of": {"nucleus": "197Au"}, "method": {"name": "r²SCAN", "program": "dft", "known_error": "Those of linear gold(I) were 11 to 38% too small, and those of square-planar gold(III) up to 1.9 mm/s off, most of all where the measured one is near zero."}, "notes": ["Spin–orbit coupling is left out, which can move the gradients at and beside Au and In. In our tests it moved some heavy elements' by next to nothing, and Bi's in Bi₂Se₃ by over half.", "The line was fitted to shifts from −1.47 to +2.45 mm/s, so one outside that range may be further off."], "values": {"sites": {"Au": {"isomer_shift_mm_per_s": null, "quadrupole_splitting_mm_per_s": -0.24, "Vzz_1e21_V_per_m2": -2.28, "asymmetry": 0, "Vzz_axis": "along c (towards a neighbouring In)"}}}, "structure": {"cell": {"a": 4.418, "c": 12.465}, "sites": [["Y", "2a", 0, 0, 0], ["Au", "2a", 0, 0, 0.4134], ["In", "2a", 0, 0, 0.6226], ["In", "4b", 0, 0.5, 0.2773]], "relaxed_in": "r²SCAN", "starting_structure": "a guess, made by putting other elements into a known structure and scaling its cell"}, "ground_state": {"method": "r²SCAN", "program": "dft", "energy_above_hull_meV_per_atom": 113, "magnetic_order": "none"}, "notes_on_the_results": {"notes": ["The parameters are for atoms at rest. Velocities are for the γ ray of 77.3 keV. The splitting has the sign of eQVzz, for the ground level's tabulated quadrupole moment Q of +547 mb (Stone, IAEA, INDC(NDS)-0833, 2021).", "At Au the isomer shift comes out as +3.29 mm/s.", "By Löwdin's projections in the DFT code, Au's d orbitals hold 9.60 electrons, and dxy + dx²−y² − (dxz + dyz)/2 − dz² is +0.01, with z along the axis of Vzz. These counts move charge from anions to cations, so they compare only between sites with like neighbours, and to about 0.03 electron. A positive imbalance makes Vzz more positive, but uneven p orbitals, which aren't counted, often outweigh it.", "The isomer shift is against a source in Pt, from the density at the nucleus by a straight line that is fitted to the measured shifts of 12 sites. It misses those by nearly a fifth of their range, so the shift isn't given as a value."]}, "run_times": {"this_property": ["r²SCAN single point with electric field gradients (5 atoms, 4,000 k-points): 43 s on 4 vCPUs (Intel Xeon).", "r²SCAN single point with electric field gradients on a coarser k-mesh as a check (5 atoms, 1,600 k-points): 35 s on 4 vCPUs (Intel Xeon).", "r²SCAN single point (5 atoms, 800 k-points): 19 s on 4 vCPUs (AMD EPYC).", "Together these used 6.5 vCPU-minutes."]}}